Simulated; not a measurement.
{"formula": "RbNaCd3O4", "space_group": "Cm", "property": "band gap", "method": {"name": "HSE06, without phonons or spin–orbit coupling, but for the values that name the coupling", "program": "dft", "known_error": "In our tests on 31 oxides and halides of Zn, Cd, Ga, In, Ge, Sn or Sb, HSE06's gap was nearly always narrower than the measured one, by 0.55 eV on average."}, "structure": {"cell": {"a": 12.974, "b": 3.678, "c": 9.089, "beta": 135.02}, "sites": [["Rb", "2a", 0, 0, 0], ["Na", "2a", 0.186, 0, 0.5529], ["Cd", "2a", 0.3842, 0, 0.2009], ["Cd", "2a", 0.6359, 0, 0.8132], ["Cd", "2a", 0.813, 0, 0.4487], ["O", "2a", 0.2432, 0, 0.8511], ["O", "2a", 0.4084, 0, 0.6403], ["O", "2a", 0.6025, 0, 0.3507], ["O", "2a", 0.773, 0, 0.1717]], "relaxed_in": "r²SCAN", "starting_structure": "a calculated one from the Materials Project"}, "values": {"band_gap_eV": 1.78, "gap_type": "direct", "valence_top_at": "Γ", "conduction_bottom_at": "Γ", "least_direct_gap_eV": 1.78, "band_gap_with_spin_orbit_eV": 1.78}, "ground_state": {"method": "r²SCAN", "program": "dft", "energy_above_hull_meV_per_atom": 7, "band_gap_eV": 0.87, "magnetic_order": "none"}, "notes_on_the_results": {"notes": ["Spin–orbit coupling doesn't change the gap in r²SCAN on this structure, and so is taken not to change HSE06's."]}, "run_times": {"this_property": ["HSE06 single point with band energies (9 atoms, 135 k-points, bands at 5 k-points): 32 s on 16 vCPUs (AMD EPYC).", "r²SCAN+SOC single point with band energies (9 atoms, 120 k-points, with a search for the band edges over many further k-points): 22 s on 16 vCPUs (Intel Xeon).", "Together these used 14 vCPU-minutes.", "Of these, the runs added for a study of the band edges with spin–orbit coupling (methods run: r²SCAN+SOC) used 5.9 vCPU-minutes.", "A calculation may also rest on runs that weren't added for it."]}}